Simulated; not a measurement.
{"formula": "NiFeF4", "space_group": "Pnc2", "property": "altermagnetism and spin splitting", "method": {"name": "r²SCAN+U (U = 2.4 eV on Ni and 2.5 eV on Fe)", "program": "dft", "known_error": "Its classing of a given order agreed with a second analysis for all 137 antiferromagnets in our tests, and r²SCAN overstated the largest splitting by 40% in the one metal that we set against photoemission (Yang et al., arXiv:2405.12575)."}, "notes": ["The remaining notes are on the crystal's structure and ground state.", "In our tests on five chlorides and bromides, the gap in r²SCAN with a U was up to 1.5 eV too narrow. We have tested no fluoride, whose gap may be several eV too narrow.", "r²SCAN+U can choose the wrong magnetic order, or give one to a crystal that really has none."], "values": {"is_altermagnet": true, "largest_spin_moment_within_a_sphere_μB": 3.46, "wave_type": "d", "mean_splitting_in_the_top_1_eV_of_filled_states_eV": 0.015, "mean_splitting_in_the_bottom_1_eV_of_empty_states_eV": 0.017, "largest_splitting_in_those_filled_states_eV": 0.039, "is_clearly_below_other_sorts_of_order": true, "best_other_order_less_best_altermagnet_meV_per_magnetic_atom": 3.9}, "structure": {"cell": {"a": 5.28, "b": 4.678, "c": 5.623}, "sites": [["Ni", "2a", 0, 0, 0], ["Fe", "2b", 0.5, 0, 0.3046], ["F", "4c", 0.1608, 0.2384, 0.2615], ["F", "4c", 0.3244, 0.7233, 0.5277]], "relaxed_in": "r²SCAN+U (U = 2.4 eV on Ni and 2.5 eV on Fe)", "starting_structure": "a calculated one from the Alexandria database"}, "ground_state": {"method": "r²SCAN+U", "program": "dft", "energy_above_hull_meV_per_atom": 19, "magnetic_order": "antiferromagnetic"}, "notes_on_the_results": {"notes": ["In the calculated order, spins are parallel out to 3.15 Å, and opposed in all of the Fe–Fe pairs at 3.66 Å and in all of the Ni–Ni pairs at 3.66 Å. The real crystal's pattern can be another.", "It is an altermagnet, of d-wave type. No translation or inversion takes one spin's atoms to the other's, but a glide reflection does. So the two spins' bands are split, with a sign that changes across two surfaces through Γ. Of the orders that were searched, the best that isn't an altermagnet lies 3.9 meV per Ni or Fe atom higher. That compares the best order of each sort on the structure and k-points of the search's rougher runs, and so leaves out what each gains by relaxing. An order that alternates from cell to cell is no altermagnet. For each of the 7 distinct ways to double the cell, the one that is most like this order was also run, with no atom moved from this order's own relaxed structure. The lowest of those, which alternates across the (100) planes, lies 3.9 meV per Ni or Fe atom higher. The energy that is given for the best other order counts the lowest of the doubled cells too.", "The splittings leave out spin–orbit coupling, and are between each band and the same band of the other spin at its k-point. A mean splitting is over a mesh of 1,009 k-points that is skewed to keep off the planes where symmetry allows no splitting. The largest splitting found in the top 1 eV of the filled states is 0.039 eV, between −0.06 and −0.02 eV from the valence top, at a point near k = (0.26, 0.23, 0.05). Bands are paired in order of energy, which understates a splitting where they cross. Here k is in the reciprocal axes of the conventional cell.", "The remaining notes are on the crystal's structure and ground state.", "Another structure of this formula, one built by analogy with a form of NaMnF₄, in space group P2_1/c, lies 18 meV per atom below the crystal."]}, "run_times": {"this_property": ["r²SCAN+U single point with band energies, 2 runs (12 atoms, 256 k-points, bands at 252 k-points, spin-polarised): 39 to 43 s each on 16 vCPUs (AMD EPYC).", "r²SCAN+U single point (12 atoms, 128 k-points, spin-polarised): 28 s on 4 vCPUs (AMD EPYC).", "r²SCAN+U single point, 7 runs (24 atoms, spin-polarised): from 18 s to 34 s (both of those: 64 k-points) on 16 vCPUs (AMD EPYC), summing to 2.9 min.", "Together these used 69 vCPU-minutes."]}}